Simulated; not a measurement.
{"formula": "VSe4I", "space_group": "C2/c", "property": "relaxed structure and formation energy", "method": {"name": "r²SCAN+rVV10", "program": "dft", "known_error": "On crystals of molecules or chains in our tests, it missed measured formation enthalpies by 0.07 eV per atom and volumes by 3% on average. Its competing phases and elements may have used any of our builds. Put on one zero, their energies agreed within 0.13 meV per atom in nine of ten, but about one magnetic run in fifty ended in another state."}, "notes": ["A learned potential took the relaxation's first steps, and DFT finished it. No distortion of lower symmetry was looked for, except any that an order of spins or orbitals brings, so the crystal may be unstable against one.", "The values with spin–orbit coupling rest on a further run, with no atom moved and the spins started along c. All the others leave it out.", "The hull is built from a list of measured and predicted phases of these elements, in the same method. Most of those were relaxed by a learned potential and then loosely by DFT, which in a few left the potential's cell as it was.", "In our tests the cohesive energies of 22 transition metals missed by 0.4 eV per atom on average, and a compound carries its elements' errors in proportion.", "The states at the Fermi level are averaged over about 0.1 eV.", "A label such as Se1 counts that element's sites, in the structure's order.", "The formation energy is relative to bcc V, trigonal Se and solid I₂.", "Without a U, r²SCAN+rVV10 can turn an insulating sulfide or selenide with moments into a metal, as r²SCAN did GaV₄S₈ in our tests, though most such metals had no gap in HSE06 either.", "r²SCAN+rVV10 can give a metal moments that are too large, or that the real one lacks, and can choose the wrong order."], "caution": "Some of these results are doubtful; see the notes after them.", "values": {"formation_energy_eV_per_atom": -0.426, "energy_above_hull_meV_per_atom": 22, "cohesive_energy_eV_per_atom": 3.29, "band_gap_eV": 0.0, "states_at_fermi_level_per_eV_per_atom": 0.2, "unenhanced_sommerfeld_coefficient_mJ_per_K2_per_mol_of_atoms": 0.47, "density_g_per_cm3": 4.96, "volume_Å3_per_atom": 27.56, "magnetic_order": "ferrimagnetic", "kind_of_order_is_decided_in_this_method": false, "net_moment_μB_per_formula_unit": 0.13, "formation_energy_with_spin_orbit_eV_per_atom": -0.426, "band_gap_with_spin_orbit_eV": 0.0, "states_at_fermi_level_with_spin_orbit_per_eV_per_atom": 0.2, "dimensions_of_bonding": 1, "is_polar": false, "nearest_neighbours_Å": {"Se–Se": 2.32, "V–Se": 2.54, "I–I": 3.18}, "neighbours": {"V": "8 Se (4 at 2.54, 2 at 2.58 and 2 at 2.59 Å) and 2 V at 3.16 Å", "Se1": "1 Se at 2.32 Å and 2 V at 2.54 Å", "Se2": "1 Se at 2.32 Å, 2 V at 2.58 and 2.59 Å and 1 I at 3.30 Å", "I": "2 I at 3.18 Å and 2 Se at 3.30 Å"}, "lowest_mixture_of_other_formulas": [{"formula": "V2Se8I", "space_group": "I422", "share_of_atoms": 0.733, "formation_energy_eV_per_atom": -0.484, "structure_is_by_analogy": true}, {"formula": "VI3", "space_group": "P3_112", "share_of_atoms": 0.133, "formation_energy_eV_per_atom": -0.701, "structure_is_by_analogy": true}, {"formula": "Se", "share_of_atoms": 0.133}], "energy_above_that_mixture_meV_per_atom": 22}, "structure": {"cell": {"a": 9.969, "b": 11.06, "c": 6.329, "beta": 108.61}, "sites": [["V", "4e", 0, 0.0003, 0.25], ["Se", "8f", 0.0534, 0.1735, 0.528], ["Se", "8f", 0.1787, 0.1037, 0.0905], ["I", "4e", 0, 0.4871, 0.25]], "relaxed_in": "r²SCAN+rVV10", "before_relaxation": {"source": "a calculated one from the Alexandria database", "space_group": "C2/c", "cell": {"a": 10.292, "b": 12.195, "c": 6.33, "beta": 108.08}, "sites": [["V", "4e", 0, 0.0001, 0.25], ["Se", "8f", 0.0482, 0.1589, 0.5245], ["Se", "8f", 0.1769, 0.0916, 0.0892], ["I", "4e", 0, 0.4925, 0.25]]}}, "notes_on_the_results": {"notes": ["Another order lies about as low in the rougher runs, and the net moment is small, so the kind of order isn't decided.", "Through its 8 Se, V shares faces with 2 V. That count leaves out I.", "The strongest bonds, judged by their lengths, form chains, and the shortest contact between those is Se–I at 3.30 Å.", "Another structure of this formula, one from Alexandria in space group P-1, lies 1 meV per atom below the crystal, which counts as a tie, and its volume is about 2% smaller.", "In its magnetic order, a distortion strains the crystal by up to 0.2% and shifts atoms by up to 0.07 Å, which is averaged out in the structure that is given. Before that averaging, half of V has 8 Se at 2.53 to 2.60 Å and half has 8 Se at 2.51 to 2.60 Å.", "It has no gap, as the valence and conduction bands overlap, by at least 0.29 eV.", "With spin–orbit coupling it has no gap, as the valence and conduction bands, of both spins together, overlap by at least 0.38 eV. Without it there is none, as they overlap by at least 0.29 eV. The two overlaps come from different k-points, so a change in them needn't all be the coupling's."]}, "run_times": {"relaxation_and_ground_state": ["The learned potential PET-OMat, first guess at the structure, which DFT may not use (12 atoms): 12 s on 4 vCPUs (AMD EPYC).", "r²SCAN+rVV10 single point (12 atoms, 24 k-points, spin-polarised): 37 s on 4 vCPUs (Intel Xeon).", "r²SCAN+rVV10 single point, 19 runs (light settings): from 4 s (12 atoms, 96 k-points) to 54 s (24 atoms, 48 k-points, spin-polarised) on 16 vCPUs, summing to 6.3 min.", "r²SCAN+rVV10 relaxation, 10 runs: from 21 s (12 atoms, 120 k-points, 9 steps) to 2.9 min (24 atoms, 144 k-points, spin-polarised, 8 steps) on 16 vCPUs, summing to 16 min.", "r²SCAN+rVV10 relaxation (24 atoms, 60 k-points, spin-polarised, 15 steps): 17 min on 16 vCPUs (AMD EPYC).", "r²SCAN+rVV10 single point with band energies, 8 runs (24 atoms, 144 k-points, spin-polarised): from 68 s to 2.8 min (both of those: bands at 15 k-points) on 16 vCPUs, summing to 14 min.", "r²SCAN+rVV10 single point with density of states (24 atoms, 36 k-points, 288-point k-mesh for the density of states, spin-polarised): 64 s on 16 vCPUs (AMD EPYC).", "r²SCAN+rVV10+SOC single point with density of states (24 atoms, 36 k-points, 288-point k-mesh for the density of states): 5.5 min on 16 vCPUs (Intel Xeon).", "r²SCAN+rVV10+SOC single point with band energies (24 atoms, 36 k-points, bands at 21 k-points): 2.0 min on 16 vCPUs (AMD EPYC).", "Together these used 17 vCPU-hours."]}}